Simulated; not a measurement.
{"formula": "Rh4Pt3Sn", "space_group": "C2/m", "property": "orbital make-up of the electronic states", "method": {"name": "r²SCAN, with Löwdin's projections of the states", "program": "our DFT code", "known_error": "In our tests on 61 crystals, our DFT code and VASP agreed within 0.05 eV on a centre and 1 point on a share nine times in ten, but another choice of orbitals often changes a share by 10 to 60% of itself, and typically moves a centre by 0.1 eV, or by 0.3 for an early metal's d and 0.7 for a metal's p."}, "notes": ["Our DFT code projects the states on free atoms' orbitals, made orthogonal by Löwdin's method, and our own script averages over energy, so counts and shares are approximate.", "A shell's centre is the mean energy of the middle 80% of its filled states, over all its element's atoms, and its marks are the means around their 10% and 90% points. Its count includes its share of the bonds, so a formally empty shell has one too.", "Energies are from the Fermi level, and states are counted down to −12 eV, or −17 for Sn 5s and Sn 5p. A shell may have gaps between its marks, so its centre is a mean and needn't be a level. Weight in a distant band can pull a mark far out, and the centre too.", "Densities of states are of both spins, and are converged to about 5%, except beside narrow peaks and in dips. Those at the Fermi level are averaged over about 0.1 eV, so beside a steep edge they take in its tail.", "The rest of the states lies in shells that aren't named, such as most elements' outer s, or in no orbital, as between the atoms. Most metals' empty p shells aren't projected on, so their neighbours' counts and shares take in part of that weight.", "These states are calculated without spin–orbit coupling, which would split Pt 5d and Sn 5p."], "structure": {"cell": {"a": 8.666, "b": 3.947, "c": 7.884, "beta": 117.18}, "sites": [["Rh", "4i", 0.2489, 0, 0.3721], ["Rh", "4i", 0.2502, 0, 0.876], ["Pt", "2a", 0, 0, 0], ["Pt", "4i", 0.4999, 0, 0.7542], ["Sn", "2c", 0, 0, 0.5]], "relaxed_in": "r²SCAN", "starting_structure": "a calculated one from the Alexandria database"}, "values": {"filled_shells": {"Rh 4d": {"electrons_per_atom": 8.3, "centre_eV": -2.61, "lower_mark_eV": -5.4, "upper_mark_eV": -0.5}, "Pt 5d": {"electrons_per_atom": 8.9, "centre_eV": -3.68, "lower_mark_eV": -5.8, "upper_mark_eV": -0.9}, "Sn 5s": {"electrons_per_atom": 1.3, "centre_eV": -8.88, "lower_mark_eV": -10.2, "upper_mark_eV": -3.7}, "Sn 5p": {"electrons_per_atom": 2.6, "centre_eV": -4.65, "lower_mark_eV": -6.9, "upper_mark_eV": -1.7}}, "states_at_the_fermi_level_per_eV_per_atom": 1.44, "mean_states_per_eV_per_atom_in_ranges_from_the_fermi_level": {"−1.5 to 0 eV": 1.3, "−0.3 to 0 eV": 1.43, "0 to 0.3 eV": 1.32, "0 to 1.5 eV": 0.66}, "shares_at_the_fermi_level_percent": {"Rh 4d": 62, "Pt 5d": 32, "Sn 5p": 2, "the rest": 4}, "states_at_the_fermi_level_per_eV_per_atom_of_its_element": {"Rh 4d": 1.78, "Pt 5d": 1.23, "Sn 5s": 0.03, "Sn 5p": 0.19}}, "ground_state": {"method": "r²SCAN", "program": "our DFT code", "energy_above_hull_meV_per_atom": 69, "magnetic_order": "none"}, "notes_on_the_results": {"notes": ["Within 1.5 eV of the Fermi level the density of states, per eV and atom and averaged over about 0.1 eV, is highest (1.57) at the lower end of that range. Within 1.5 eV of the Fermi level it is lowest (0.27) at the upper end of that range."]}, "run_times": {"this_property": ["Our DFT code, r²SCAN single point with density of states (8 atoms, 10×10×10 k-mesh, 19×19×19 k-mesh for the density of states): 2.5 min on 16 vCPUs (Intel Xeon)."]}}